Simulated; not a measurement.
{"material": "amorphous SiO₂/largely crystalline HfO₂ with an oxide layer of 50% B and 50% Mo", "family": "dipole layers between amorphous silica and largely crystalline hafnia", "design": {"dopant": "Mo", "codopant": "B", "share": 50}, "added_cations_1e14_per_cm2": {"B": 3.63, "Mo": 3.63}, "method": "Learned potentials made this structure. NEP89 quenched the two films, and PET-MAD relaxed them, and then, with every mass set to 25 u, melted the middle of the stack at 5000 K, held it at 3200 K for 4.5 ps, cooled it to 1400 K in 9 ps and then to 100 K, and relaxed it. r²SCAN at 500 eV (PAW, Γ point, dipole correction) then relaxed it for up to 12 steps, towards 0.12 eV/Å. Atoms tagged 0 stayed where the potentials put them, and those tagged 2 moved as one body. The undoped stacks' and crystalline oxides' values were calculated beforehand in the DFT code, with the same PAW files. A threshold shift is the vacuum step of a blank, which is the same stack with a layer of HfO₂, less this stack's.", "check_against_measurements": "This method missed its check: for six elements, differences between mean shifts were 0.32 V off, where 0.25 was allowed and predicting no change gives 0.44. That supports a large change's direction, and not its size. The other quantities are unchecked. No measured shift was compared for B. No measured shift was compared for Mo.", "limits": "There is no silicon channel, gate metal or fixed charge, and the layer was put at the interface by hand. The potentials have no explicit long-range electrostatics. PET-MAD's energies favour large dipoles more than r²SCAN's do, so it probably exaggerates differences between layers. The slab's free faces can set its gap. The melt's height is fixed by an assumed volume for each oxide, which the added thickness mostly repeats.", "note": "This is one small glass. Its step scatters from glass to glass by 0.6 to 1.2 V, depending on the layer, so only the mean of many is a prediction. A state's shares are as the DFT code divides it among the atoms, and another division would give other shares.", "zero_of_the_shifts": "The blank only adds HfO₂ to HfO₂, which should shift nothing, yet its vacuum step lies 0.26 ± 0.05 V from that of the stack with no layer, for an unknown cause. So the zero of these shifts is unsure by about that much, and those from the blank were mostly more negative than the measured ones. This layer's mean shift is negative from the blank and positive from the stack with no layer, so the calculation doesn't show which way it moves a threshold.", "threshold_shift_of_all_cells_V": {"mean": -0.224, "standard_error": 0.072, "cells": 122, "mean_from_the_stack_with_no_layer": 0.048}, "left_out_of_the_mean_because": "the gap was under 0.2 eV", "r2SCAN": {"vacuum_step_hafnia_less_silica_eV": -3.164, "slab_gap_eV": 0.023, "highest_filled_state_shares": {"O": 0.96, "Si": 0.04, "Hf": 0.0, "Mo": 0.0, "B": 0.0}, "lowest_empty_state_shares": {"O": 0.32, "Si": 0.0, "Hf": 0.04, "Mo": 0.64, "B": 0.0}, "threshold_shift_V": 1.556, "largest_force_left_eV_per_angstrom": 0.386, "dopants": {"B": {"effective_coordination_number": 2.98, "oxygen_bond_angstrom": 1.363, "share_of_its_oxygens_on_Si": 0.33, "share_of_its_oxygens_on_Hf": 0.58}, "Mo": {"effective_coordination_number": 4.34, "oxygen_bond_angstrom": 1.817, "share_of_its_oxygens_on_Si": 0.11, "share_of_its_oxygens_on_Hf": 0.67}}, "Si_O_Si_bridges": 44, "oxygens_on_one_Si": 8, "O_O_bonds": 0}, "structure_from_the_learned_potentials": {"cell_angstrom": [10.5, 10.5, 30.0], "elements": "O O O Si O Si O Si O O O Si Si O Si O Si O O Si O O O Si Si O O O Si Si O Si O Si O Si O Si O Si O O Si O Si O O O O Si O O O O O O O O O O Si O Si O Si O O O O O Si O Hf Hf O Hf O O O O O O Hf O Hf Hf O Hf O Hf O O O O O Hf Hf Hf O O Hf O Hf O O O O Hf Hf O O O Hf O O O Hf O O Hf O O O Hf O O O O O O Hf O Hf O O O Hf O O Hf O O Hf O O O Mo O B O O O Mo O B O O B O B O O O Mo O Mo O O O O", "tags": "11101001101000111110100100000011100101010110010010110101001111001000111022211212212212111122111211121212112121212212112221222121211121221212122111111111111111111111111111", "positions_angstrom": [[2.634, 5.9, 10.247], [4.194, 1.819, 11.894], [4.461, 0.142, 9.983], [3.048, 6.274, 8.714], [5.823, 6.128, 10.276], [3.704, 4.766, 6.249], [3.866, 1.414, 7.76], [4.504, 0.245, 11.599], [10.447, 2.07, 11.398], [5.513, 8.206, 5.635], [6.266, 4.265, 12.15], [8.765, 9.824, 6.567], [5.03, 0.634, 8.576], [2.208, 0.648, 5.811], [1.763, 9.788, 12.194], [5.919, 10.157, 12.112], [5.721, 7.425, 9.29], [7.549, 7.945, 12.46], [8.328, 1.724, 10.095], [8.962, 6.721, 6.758], [4.895, 3.673, 10.151], [8.94, 5.704, 8.038], [10.147, 10.12, 5.723], [2.546, 5.702, 11.849], [7.987, 1.631, 8.554], [7.657, 6.452, 5.788], [0.04, 3.918, 9.195], [5.44, 9.821, 7.685], [5.764, 9.775, 6.078], [8.961, 4.293, 8.835], [3.375, 9.867, 12.351], [7.188, 9.272, 11.564], [0.43, 1.361, 8.976], [3.611, 1.467, 6.159], [2.461, 5.691, 5.646], [6.214, 4.593, 10.557], [8.666, 0.412, 7.757], [8.894, 1.483, 11.555], [1.766, 6.825, 7.893], [0.525, 10.245, 9.302], [6.324, 6.992, 7.832], [7.747, 4.404, 9.978], [3.636, 3.105, 11.06], [6.371, 1.542, 8.627], [6.106, 6.777, 6.226], [9.778, 9.384, 9.749], [8.414, 3.063, 7.905], [5.112, 5.533, 5.823], [1.508, 10.243, 10.664], [1.471, 6.856, 6.284], [6.561, 8.61, 10.123], [8.278, 5.332, 13.261], [4.819, 0.511, 5.483], [3.441, 6.563, 12.906], [8.879, 8.308, 7.163], [5.68, 6.204, 15.017], [3.632, 4.993, 7.87], [3.628, 3.132, 5.837], [1.287, 8.265, 12.383], [8.268, 2.588, 12.573], [8.326, 6.958, 13.516], [0.292, 0.47, 16.903], [1.202, 9.896, 6.229], [1.726, 8.403, 5.75], [7.509, 3.907, 13.104], [1.096, 9.805, 7.834], [4.09, 7.516, 8.913], [7.354, 10.024, 5.75], [4.265, 0.678, 17.395], [2.284, 2.799, 10.196], [0.682, 2.575, 9.987], [10.402, 6.494, 6.017], [4.182, 9.392, 24.083], [9.439, 9.387, 24.095], [5.328, 0.639, 24.517], [3.244, 9.343, 20.306], [1.722, 6.208, 19.01], [0.402, 2.387, 22.699], [4.392, 0.543, 20.209], [5.654, 5.891, 22.698], [5.325, 4.142, 24.512], [7.099, 5.809, 18.94], [4.178, 5.889, 24.083], [8.184, 2.388, 22.512], [3.77, 6.113, 14.773], [1.52, 0.639, 22.981], [7.07, 4.206, 20.904], [0.526, 0.51, 18.954], [10.255, 2.417, 19.031], [8.376, 5.893, 20.441], [0.405, 9.389, 22.7], [8.18, 5.891, 22.512], [9.572, 0.523, 20.425], [1.78, 7.69, 20.904], [1.22, 4.073, 17.145], [1.514, 7.638, 22.977], [5.817, 4.22, 19.218], [6.0, 0.746, 18.81], [7.113, 7.652, 20.753], [2.888, 0.644, 24.456], [3.176, 2.348, 20.421], [0.082, 7.634, 24.51], [3.272, 5.909, 20.359], [5.324, 7.64, 24.514], [3.102, 4.196, 12.147], [2.771, 4.53, 15.387], [8.143, 0.64, 24.474], [5.851, 7.525, 18.842], [4.179, 2.389, 24.085], [9.563, 4.25, 20.509], [2.927, 5.886, 22.494], [1.143, 0.162, 13.477], [1.516, 4.137, 22.978], [2.933, 9.4, 22.496], [6.027, 4.013, 17.118], [5.66, 9.392, 22.704], [8.609, 2.391, 20.418], [4.432, 2.591, 18.665], [2.885, 4.14, 24.452], [9.436, 2.385, 24.095], [0.4, 5.886, 22.695], [4.345, 7.67, 20.561], [8.139, 7.64, 24.469], [6.77, 4.14, 22.994], [0.081, 4.136, 24.513], [7.083, 0.617, 20.815], [2.932, 2.387, 22.494], [1.693, 9.157, 18.949], [2.885, 7.641, 24.446], [9.724, 7.636, 20.882], [8.271, 9.422, 20.398], [1.814, 4.009, 20.512], [9.434, 5.885, 24.094], [2.325, 1.702, 18.498], [8.138, 4.138, 24.468], [8.188, 9.397, 22.513], [0.482, 4.356, 18.952], [0.086, 0.636, 24.516], [3.194, 7.537, 16.018], [6.774, 0.64, 22.998], [8.405, 10.42, 11.85], [5.659, 2.39, 22.705], [6.769, 7.64, 22.995], [4.569, 5.833, 18.811], [7.116, 2.459, 19.065], [5.053, 9.501, 15.458], [0.432, 7.662, 19.492], [9.602, 1.278, 14.74], [0.523, 7.188, 12.697], [6.895, 9.457, 18.872], [6.943, 3.371, 14.558], [2.394, 10.15, 15.784], [3.74, 9.252, 16.462], [6.801, 1.26, 16.846], [3.603, 1.653, 18.014], [8.745, 3.412, 16.812], [0.988, 5.941, 12.332], [1.837, 3.769, 15.99], [4.252, 8.858, 18.329], [6.615, 6.974, 15.684], [1.547, 2.511, 15.364], [7.793, 7.259, 15.03], [6.349, 7.424, 16.94], [0.683, 0.918, 15.171], [9.84, 6.206, 18.837], [7.186, 2.938, 16.328], [4.333, 4.103, 20.685], [9.891, 7.354, 13.428], [1.812, 0.662, 20.778], [9.791, 9.053, 18.845]]}, "structure_after_r2SCAN": {"cell_angstrom": [10.5, 10.5, 30.0], "elements": "O O O Si O Si O Si O O O Si Si O Si O Si O O Si O O O Si Si O O O Si Si O Si O Si O Si O Si O Si O O Si O Si O O O O Si O O O O O O O O O O Si O Si O Si O O O O O Si O Hf Hf O Hf O O O O O O Hf O Hf Hf O Hf O Hf O O O O O Hf Hf Hf O O Hf O Hf O O O O Hf Hf O O O Hf O O O Hf O O Hf O O O Hf O O O O O O Hf O Hf O O O Hf O O Hf O O Hf O O O Mo O B O O O Mo O B O O B O B O O O Mo O Mo O O O O", "tags": "11101001101000111110100100000011100101010110010010110101001111001000111022211212212212111122111211121212112121212212112221222121211121221212122111111111111111111111111111", "positions_angstrom": [[2.608, 5.84, 10.205], [4.249, 1.836, 11.903], [4.471, 0.153, 9.984], [3.048, 6.274, 8.714], [5.847, 6.162, 10.288], [3.704, 4.766, 6.249], [3.866, 1.414, 7.76], [4.57, 0.272, 11.588], [10.533, 2.031, 11.35], [5.513, 8.206, 5.635], [6.367, 4.348, 12.197], [8.765, 9.824, 6.567], [5.03, 0.634, 8.576], [2.208, 0.648, 5.811], [1.868, 9.754, 12.021], [5.992, 10.188, 12.065], [5.727, 7.442, 9.278], [7.646, 7.984, 12.357], [8.371, 1.722, 10.07], [8.962, 6.721, 6.758], [4.965, 3.691, 10.184], [8.94, 5.704, 8.038], [10.147, 10.12, 5.723], [2.653, 5.702, 11.795], [7.987, 1.631, 8.554], [7.657, 6.452, 5.788], [0.04, 3.918, 9.195], [5.44, 9.821, 7.685], [5.764, 9.775, 6.078], [8.961, 4.293, 8.835], [3.442, 9.892, 12.338], [7.251, 9.31, 11.491], [0.506, 1.415, 8.906], [3.611, 1.467, 6.159], [2.461, 5.691, 5.646], [6.256, 4.637, 10.583], [8.666, 0.412, 7.757], [8.976, 1.474, 11.501], [1.766, 6.825, 7.893], [0.566, 10.31, 9.265], [6.324, 6.992, 7.832], [7.776, 4.414, 10.0], [3.696, 3.114, 11.06], [6.371, 1.542, 8.627], [6.106, 6.777, 6.226], [9.802, 9.526, 9.795], [8.414, 3.063, 7.905], [5.112, 5.533, 5.823], [1.643, 10.286, 10.534], [1.471, 6.856, 6.284], [6.588, 8.643, 10.076], [8.573, 5.44, 12.93], [4.819, 0.511, 5.483], [3.651, 6.632, 12.672], [8.879, 8.308, 7.163], [6.026, 6.221, 14.632], [3.632, 4.993, 7.87], [3.628, 3.132, 5.837], [1.483, 8.207, 12.108], [8.352, 2.637, 12.446], [8.544, 7.033, 13.318], [0.452, 0.458, 16.433], [1.202, 9.896, 6.229], [1.726, 8.403, 5.75], [7.762, 4.036, 12.947], [1.096, 9.805, 7.834], [4.09, 7.516, 8.913], [7.354, 10.024, 5.75], [4.662, 0.86, 16.872], [2.338, 2.83, 10.203], [0.742, 2.601, 9.946], [10.402, 6.494, 6.017], [4.389, 9.459, 23.574], [9.646, 9.454, 23.586], [5.536, 0.706, 24.008], [3.454, 9.458, 19.785], [1.832, 6.245, 18.45], [0.609, 2.454, 22.189], [4.619, 0.656, 19.711], [5.861, 5.958, 22.189], [5.532, 4.209, 24.003], [7.217, 5.905, 18.487], [4.385, 5.956, 23.573], [8.392, 2.454, 22.003], [4.109, 6.165, 14.491], [1.727, 0.706, 22.471], [7.242, 4.282, 20.423], [0.729, 0.518, 18.478], [10.495, 2.418, 18.598], [8.568, 5.966, 19.924], [0.612, 9.456, 22.19], [8.387, 5.958, 22.002], [9.785, 0.576, 19.99], [1.949, 7.702, 20.392], [1.493, 4.027, 16.649], [1.722, 7.705, 22.467], [5.944, 4.31, 18.795], [6.251, 0.785, 18.345], [7.277, 7.733, 20.288], [3.096, 0.711, 23.946], [3.295, 2.454, 19.884], [0.289, 7.701, 24.001], [3.359, 5.953, 19.822], [5.531, 7.707, 24.004], [3.195, 4.21, 12.155], [3.239, 4.548, 15.148], [8.35, 0.707, 23.964], [5.996, 7.616, 18.456], [4.386, 2.456, 23.576], [9.728, 4.309, 19.99], [3.134, 5.953, 21.984], [1.095, 0.067, 13.268], [1.723, 4.204, 22.468], [3.14, 9.467, 21.986], [6.239, 4.051, 16.731], [5.867, 9.459, 22.194], [8.835, 2.442, 19.932], [4.528, 2.762, 18.182], [3.092, 4.208, 23.942], [9.644, 2.452, 23.585], [0.607, 5.953, 22.185], [4.491, 7.742, 20.067], [8.346, 7.707, 23.959], [6.977, 4.207, 22.485], [0.288, 4.203, 24.003], [7.305, 0.7, 20.314], [3.139, 2.454, 21.985], [1.908, 9.197, 18.459], [3.092, 7.708, 23.936], [9.883, 7.702, 20.378], [8.526, 9.465, 19.896], [1.964, 4.074, 19.929], [9.641, 5.952, 23.584], [2.577, 1.599, 17.966], [8.346, 4.206, 23.959], [8.396, 9.464, 22.003], [0.505, 4.41, 18.283], [0.293, 0.703, 24.006], [3.522, 7.675, 15.619], [6.981, 0.708, 22.488], [8.461, 10.446, 11.853], [5.866, 2.456, 22.195], [6.976, 7.707, 22.486], [4.701, 5.914, 18.341], [7.3, 2.564, 18.6], [5.366, 9.658, 14.939], [0.627, 7.712, 18.974], [10.033, 1.944, 14.498], [0.701, 7.21, 12.581], [7.143, 9.518, 18.398], [7.584, 3.634, 14.541], [2.731, 10.308, 15.405], [4.086, 9.399, 15.986], [7.394, 1.388, 16.467], [3.86, 1.728, 17.507], [9.113, 3.906, 16.985], [1.145, 5.923, 12.41], [2.278, 3.728, 15.596], [4.52, 9.081, 17.904], [6.853, 7.03, 15.374], [2.142, 2.457, 15.001], [8.104, 7.273, 14.873], [6.416, 7.565, 16.539], [0.938, 1.084, 14.815], [9.954, 6.313, 18.323], [7.685, 3.143, 16.262], [4.475, 4.185, 20.246], [10.075, 7.519, 13.256], [2.024, 0.717, 20.291], [10.001, 9.153, 18.367]]}, "run_times": ["melt and quench of 2 cells with the learned potential PET-MAD, 64 runs (170 atoms): 2,168 to 5,358 s each on 4 vCPUs (AMD EPYC, Intel Xeon).", "r²SCAN relaxation, 128 runs (170 atoms): 112 to 1,341 s each on 16 vCPUs (AMD EPYC, Intel Xeon).", "HSE06 single point, 4 runs (170 atoms): 652 to 922 s each on 16 vCPUs (AMD EPYC, Intel Xeon)."]}